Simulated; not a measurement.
{"what": "The least recoil energy that knocks O off a surface, as in sputtering and in the ion step of plasma atomic layer etching", "surface": "bare amorphous Al₂O₃", "kick": "It's given to the O atom, along the outward normal.", "series": "Other records change the material, its ending, the modifier, its coverage, the kicked atoms or the angle.", "method": "Born–Oppenheimer molecular dynamics in plane-wave PAW DFT, with r²SCAN in VASP, a cutoff of 400 eV and no dipole correction. It has Γ alone, Gaussian smearing of 0.08 eV, whose free energy it follows, and the PAW files Al, H and O.", "search": "The kicked atoms are given one common velocity, and the rest start still, at 0 K. Velocity Verlet moves them on VASP's forces, with no thermostat and a time step that keeps each move under about 0.1 Å. As bonds stretch, the electrons are solved again from spin-polarised starts, and a lower state is taken. A trial near the threshold then goes back to about where that state became the lower. The energy that it still gains is added to the outward motion of the kicked atoms and their ligands. A trial ends once the leading atom has turned back, or has come clear, with whatever it carries, by 2.5 Å more than the covalent radii's sum and at least 4 Å, or by 0.8 Å less once it's over the whole slab and pulled by under 0.2 eV/Å. One that does neither in 1.6 ps or 700 steps, or that nears the slab's next image, counts as not leaving. One that is clear counts as leaving if it has energy to spare. That is its kinetic energy along the normal, less the binding that remains and the numerical drift of the total energy, of which a hot molecule, or one with atoms that weren't kicked, is charged only its rise's share. The binding comes from the slab and the fragment calculated apart, each neutral and as it stands. Kicks are tried until one that takes it off and one that doesn't lie within 6%. That assumes that a stronger kick never does less, which can fail where the atom runs into others or can take them with it. Where that seemed likely, a weaker kick was tried too.", "limits": "This is one site and one direction, and counts only the first flight. What leaves is taken to be neutral, and the electrons stay in their lowest state that was found. Their total spin is free to change, which a real flight may be too quick for, and would then cost more. There are no vibrations, which would spread the threshold, and no spin–orbit coupling, which would lower it for a heavy open-shell atom. It isn't the ion energy at which sputtering begins, since an ion passes on only part of its energy, and that has to be turned outwards.", "check_against_measurements": "Three thresholds in r²SCAN were checked against electron-beam damage. A threshold's largest part is the energy to free an atom, which was checked by 24 elements' cohesive energies, without zero-point or spin–orbit terms. In r²SCAN those are a mean of 0.36 eV (6%) off, and the differences between elements 0.51 eV (25%), of which 94% have the right sign. The three thresholds meet the marks that were set beforehand, and those differences miss theirs, of 20%. Neither check has a surface of this sort, so it's unchecked.", "slab": "Al₃₆H₆O₅₇, over 111 Å². The slab was cut from a glass that the learned potential PET-MAD-S 1.6 quenched from the melt, and that r²SCAN+rVV10 relaxed to zero stress. Its lower part is held, and carries three split water molecules. That potential placed the water, and annealed the slab, and r²SCAN+rVV10 then chose among several forms. This is one patch of 1.1 nm² of one glass, whose sites differ from each other and from other patches'. Its lattice is r²SCAN+rVV10's, from our DFT code. Its free atoms were relaxed in r²SCAN in VASP, to a largest force of 0.04 eV/Å.", "threshold_in_r²SCAN": {"eV": 11.9, "between_eV": [11.79, 12.44], "found": "where the spare energy vanishes, by interpolation", "the_O_leaves_just_above_it_as": "O", "ratio_to_the_frozen_removal_energy": 1.29}, "the_kicked_atoms": {"about": "In r²SCAN, before the kick. Bonds are judged by distance, up to 1.25 times the covalent radii's sum, but none is counted between a compound's cations, and only one for an H on a non-metal. Bader's charges scatter by about 0.1 e between like atoms.", "kicked_mass_Da": 16.0, "depth_of_the_O_under_the_highest_atom_Å": 0.71, "bonds_to_the_rest_Å": {"O–Al": [1.7, 1.81, 1.97]}, "Bader_charges_e": {"the_kicked_O": -1.64, "mean_of_the_atoms_that_hold_it": {"Al": 2.48}}, "the_slab's_gap_on_these_k_points_eV": 4.39}, "frozen_removal_energy": {"about": "The energy to take the kicked atoms far away with every atom frozen, theirs and the slab's, as single points on the r²SCAN structure. The slab and the free atoms are each neutral, and each the lowest that a few starting spins led to. The other methods start from r²SCAN's electronic states, and only rVV10 has long-range dispersion. Nothing relaxes, so it's more than a desorption energy.", "eV": {"r²SCAN": 9.21, "r²SCAN+rVV10": 9.27, "PBEsol": 9.29, "RPBE": 8.35, "HSE06": 8.83}, "the_methods": "agree that it costs energy", "spread_eV": 0.94, "spread_%_of_r²SCAN's": 10.2, "moments_in_r²SCAN_μB": {"free O": 2, "the slab that is left": 0.0}}, "trials_in_r²SCAN": [{"kick_eV": 11.79, "outcome": "O comes clear, but would fall back", "after_fs": 105, "steps_calculated": 60, "highest_rise_Å": 4.21, "kinetic_energy_along_the_normal_eV": 0.14, "binding_that_remains_eV": 0.17, "spare_eV": -0.13, "gained_by_changes_of_spin_state_eV": 0.07, "drift_of_the_total_energy_%_of_the_kick": 0.9}, {"kick_eV": 12.44, "outcome": "O leaves", "after_fs": 68, "steps_calculated": 54, "highest_rise_Å": 4.22, "kinetic_energy_along_the_normal_eV": 1.29, "binding_that_remains_eV": 0.14, "spare_eV": 1.06, "gained_by_changes_of_spin_state_eV": 0.05, "drift_of_the_total_energy_%_of_the_kick": 0.7}, {"kick_eV": 13.19, "outcome": "O leaves", "after_fs": 56, "steps_calculated": 54, "highest_rise_Å": 4.16, "kinetic_energy_along_the_normal_eV": 2.36, "binding_that_remains_eV": 0.12, "spare_eV": 2.17, "gained_by_changes_of_spin_state_eV": 0.03, "drift_of_the_total_energy_%_of_the_kick": 0.6}], "the_slowest_flight_that_left": {"about": "In r²SCAN, after the kick of 12.44 eV. The rise, the kinetic energy and the pull are along the normal, for the centre of mass of the kicked atoms with any ligands that hung on them, less any that have broken away. Their moment is that within the PAW spheres, which hold only part of it.", "columns": ["fs", "rise_Å", "kinetic_energy_eV", "the_cell's_potential_energy_eV", "pull_back_eV_per_Å", "moment_μB"], "rows": [[4.48, 0.54, 11.06, 1.37, 4.69, 0.0], [9.44, 1.07, 8.01, 4.12, 6.27, 0.0], [14.34, 1.51, 5.38, 6.17, 5.62, 0.0], [21.62, 2.02, 3.24, 7.67, 3.18, 0.46], [30.29, 2.53, 2.46, 8.41, 1.38, 1.2], [40.03, 3.02, 1.88, 9.19, 0.95, 1.32], [50.77, 3.51, 1.53, 9.71, 0.53, 1.41], [64.24, 4.06, 1.32, 9.71, 0.25, 1.46]], "hardest_pull_eV_per_Å": 6.27, "at_a_rise_of_Å": 1.07, "as_O_comes_clear": {"angle_from_the_normal_deg": 29, "kinetic_energy_of_its_sideways_motion_eV": 0.39, "kinetic_energy_of_the_slab_eV": 1.2, "largest_move_of_an_atom_of_the_slab_Å": 0.83}}, "least_energy_of_a_particle_that_could_give_the_kick": {"about": "By the kinematics of one elastic head-on collision, from the r²SCAN threshold. They hold only for one direct hit from behind the atom, as by an electron that has crossed a thin foil, and aren't thresholds for a plasma's ions.", "an_ion_eV": {"He": 18.5, "Ne": 12.0, "Ar": 14.5, "Kr": 22.0, "Xe": 30.6}, "an_electron_keV": 80.2}, "tests_of_the_method": {"The frozen removal energy in r²SCAN on a shifted 2×2 mesh": {"eV": 9.27, "difference_eV": 0.06, "difference_%": 0.7}}, "structure": {"about": "In Å, with atoms counted from 0.", "cell": [[10.363, 0.0, 0.0], [-0.074, 10.699, 0.0], [0.0, 0.0, 24.1]], "symbols": ["Al", "Al", "O", "O", "O", "Al", "O", "Al", "O", "O", "O", "Al", "O", "O", "O", "Al", "O", "Al", "Al", "Al", "Al", "O", "O", "O", "O", "Al", "O", "O", "O", "Al", "O", "Al", "O", "Al", "Al", "O", "O", "O", "O", "Al", "Al", "O", "Al", "O", "O", "O", "O", "O", "Al", "O", "Al", "O", "O", "Al", "Al", "O", "O", "Al", "O", "Al", "O", "Al", "Al", "O", "Al", "O", "O", "Al", "O", "O", "O", "Al", "Al", "O", "Al", "O", "O", "O", "O", "Al", "O", "O", "Al", "Al", "O", "O", "O", "Al", "Al", "O", "O", "H", "H", "O", "H", "H", "O", "H", "H"], "positions": [[1.776, 5.05, 4.104], [1.059, 2.227, 4.485], [7.309, 9.059, 3.923], [9.895, 2.857, 3.856], [2.843, 6.349, 4.106], [8.641, 10.293, 4.097], [2.407, 3.369, 4.13], [9.449, 4.684, 4.081], [7.394, 1.112, 4.008], [9.609, 8.793, 4.656], [0.419, 4.942, 5.326], [3.141, 7.388, 5.432], [5.21, 2.731, 4.013], [3.776, 9.044, 5.201], [1.708, 0.529, 4.281], [8.071, 7.672, 4.858], [9.387, 0.712, 5.424], [8.473, 2.212, 4.85], [3.864, 3.176, 5.336], [5.698, 9.097, 4.78], [2.936, 10.63, 5.5], [1.593, 7.613, 6.329], [4.031, 1.361, 5.509], [7.882, 4.029, 4.639], [8.667, 6.339, 3.703], [10.305, 8.272, 6.16], [9.011, 7.104, 6.36], [6.329, 7.542, 5.528], [4.096, 6.629, 6.674], [0.954, 4.024, 6.782], [0.801, 2.328, 6.245], [0.226, 0.58, 6.739], [2.728, 4.054, 6.619], [5.694, 1.061, 4.626], [6.879, 4.149, 6.114], [1.936, 10.629, 6.955], [9.971, 9.604, 7.252], [5.972, 10.427, 5.972], [5.134, 4.168, 6.174], [8.94, 6.031, 7.782], [1.844, 7.187, 8.061], [10.147, 4.62, 8.005], [5.875, 6.843, 7.183], [7.274, 5.504, 7.122], [5.208, 5.952, 8.648], [2.461, 5.635, 8.629], [7.605, 2.534, 6.503], [9.78, 1.365, 8.181], [4.009, 4.947, 7.604], [0.12, 7.361, 8.536], [5.89, 10.108, 7.681], [2.35, 1.483, 9.235], [4.573, 3.488, 8.721], [9.88, 4.623, 9.892], [2.53, 10.359, 8.694], [8.536, 5.842, 9.513], [2.55, 8.521, 8.957], [10.086, 9.042, 8.918], [6.297, 8.393, 8.15], [8.094, 1.825, 7.999], [0.7, 5.584, 10.807], [5.924, 3.265, 9.87], [0.598, 1.372, 9.527], [4.403, 10.534, 8.562], [5.124, 6.056, 10.372], [0.77, 10.313, 9.56], [7.579, 2.78, 9.427], [3.498, 2.629, 9.847], [2.949, 3.866, 10.87], [8.55, 9.051, 9.794], [8.768, 6.794, 12.119], [6.905, 8.341, 9.831], [2.707, 8.369, 10.781], [7.261, 0.355, 8.477], [8.733, 2.619, 10.887], [3.532, 6.703, 10.906], [8.685, 0.959, 11.197], [6.448, 7.079, 10.866], [0.0, 2.872, 10.196], [2.389, 5.386, 10.399], [6.085, 4.655, 10.939], [1.194, 8.136, 11.57], [4.852, 0.041, 10.345], [7.794, 10.625, 10.149], [3.442, 9.912, 10.99], [5.001, 1.804, 10.53], [6.28, 9.86, 10.599], [-0.015, 6.976, 11.622], [7.716, 5.729, 11.162], [8.694, 4.232, 11.414], [0.467, 5.129, 2.828], [0.559, 4.656, 2.0], [9.216, 6.821, 3.071], [5.081, 10.394, 3.52], [5.632, 10.403, 2.731], [5.85, 3.325, 3.611], [9.748, 10.666, 2.761], [9.607, 0.713, 2.198], [1.074, 0.032, 3.696]], "held_atoms": [0, 1, 2, 3, 4, 5, 6, 7, 8, 9, 10, 11, 12, 13, 14, 15, 16, 17, 18, 19, 20, 21, 22, 23, 24, 25, 26, 27, 28, 29, 30, 31, 32, 33, 34, 35, 36, 37, 38, 42, 43, 46, 48, 90, 91, 92, 93, 94, 95, 96, 97, 98], "kicked_atoms": [89], "direction_of_the_kick": [0, 0, 1], "moves_of_over_0.2_Å_by_the_end_of_the_trial_at_12.44_eV": {"O 51": [-0.17, 0.09, 0.09], "Al 53": [0.27, -0.07, -0.18], "O 55": [0.05, -0.35, 0.14], "Al 62": [-0.25, 0.05, 0.26], "O 70": [0.06, -0.22, 0.12], "Al 74": [0.06, 0.19, 0.81], "O 76": [0.18, 0.16, -0.1], "O 78": [-0.1, 0.16, 0.32], "O 89": [-0.54, -1.06, 4.22]}}, "run_times": ["r²SCAN relaxation in VASP (99 atoms): 562 s on 16 vCPUs (AMD EPYC).", "single point in VASP (r²SCAN), 7 runs (98 to 99 atoms): 87 to 491 s each on 16 vCPUs (AMD EPYC, Intel Xeon).", "single points of a free atom or molecule in VASP, in several spin states (r²SCAN) (1 atoms): 37 s on 16 vCPUs (AMD EPYC).", "a leg of a r²SCAN trajectory in VASP, 6 runs (99 atoms): 1,960 to 4,630 s each on 16 vCPUs (AMD EPYC).", "single points in VASP (r²SCAN, r²SCAN+rVV10, PBEsol, RPBE), 2 runs (98 to 99 atoms): 113 to 164 s each on 16 vCPUs (AMD EPYC).", "single points of a free atom or molecule in VASP, in several spin states (r²SCAN, r²SCAN+rVV10, PBEsol, RPBE) (1 atoms): 45 s on 16 vCPUs (AMD EPYC).", "r²SCAN single point in VASP, with Bader's charges by critic2 (99 atoms): 93 s on 16 vCPUs (AMD EPYC).", "single points in VASP (r²SCAN, HSE06), 2 runs (98 to 99 atoms): 328 to 537 s each on 16 vCPUs (AMD EPYC).", "single points of a free atom or molecule in VASP, in several spin states (r²SCAN, HSE06) (1 atoms): 55 s on 16 vCPUs (AMD EPYC)."]}